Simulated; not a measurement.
{"formula": "Cu2O(SeO3)", "space_group": "P2_1/c", "property": "shifts of the vibrations at Γ with pressure", "method": {"name": "harmonic modes at Γ, from force constants by displacements in r²SCAN, in cells with 2% less and more volume, with the shape and atoms relaxed, in the same magnetic order", "program": "The DFT code, with our own scripts for the modes and their slopes", "known_error": "We haven't tested a magnet's slopes against measurement, but in 14 insulators without moments, half of 62 measured slopes, all under 10 cm⁻¹ per GPa, were met within 0.4."}, "notes": ["A Grüneisen parameter is −d ln ν/d ln V, and a slope is that times the frequency over the bulk modulus, both at zero pressure and 0 K.", "In our tests, two codes' Grüneisen parameters differed by up to 0.15 for lines above 170 cm⁻¹, and mostly by up to 0.4 for those from 90 to 150, and none under 90 was compared. For a line near 90 cm⁻¹ that pressure softens fast, they were −5.9 and −4.4.", "Polar modes are taken at their transverse frequencies.", "The cell's angles change too, so the axes' changes needn't add up to the volume's.", "The remaining notes are on the crystal's structure and ground state.", "r²SCAN can choose the wrong magnetic order, or give one to a crystal that really has none."], "caution": "Some of these results are doubtful; see the notes after them.", "structure": {"cell": {"a": 6.98, "b": 5.97, "c": 10.757, "beta": 128.04}, "sites": [["Cu", "2a", 0, 0, 0], ["Cu", "2b", 0.5, 0, 0], ["Cu", "4e", 0.0063, 0.2039, 0.2582], ["Se", "4e", 0.3334, 0.5769, 0.0972], ["O", "4e", 0.0884, 0.5626, 0.8974], ["O", "4e", 0.1526, 0.0331, 0.8996], ["O", "4e", 0.2357, 0.7162, 0.6551], ["O", "4e", 0.4534, 0.2142, 0.4022]], "relaxed_in": "r²SCAN", "starting_structure": "a calculated one from the Materials Project"}, "values": {"highest_mode_slope_cm-1_per_GPa": 0.9, "highest_mode_gruneisen_parameter": 0.07, "least_gruneisen_parameter_of_modes_from_50_cm-1": -0.3, "modes": [{"frequency_cm-1": 63, "symmetry": "Au", "allowed_in": "infrared", "gruneisen_parameter": 3.1, "slope_cm-1_per_GPa": 3.4, "kinetic_energy_and_motion": "Se 40%, Cu 33%, O 27%; shifts SeO₃ groups"}, {"frequency_cm-1": 75, "symmetry": "Bg", "allowed_in": "Raman", "gruneisen_parameter": 1.4, "slope_cm-1_per_GPa": 1.8, "kinetic_energy_and_motion": "Se 51%, O 27%, Cu 22%; shifts SeO₃ groups"}, {"frequency_cm-1": 76, "symmetry": "Bu", "allowed_in": "infrared", "gruneisen_parameter": 0.3, "slope_cm-1_per_GPa": 0.5, "kinetic_energy_and_motion": "Se 40%, Cu 37%, O 23%"}, {"frequency_cm-1": 98, "symmetry": "Bu", "allowed_in": "infrared", "gruneisen_parameter": 0.4, "slope_cm-1_per_GPa": 0.7, "kinetic_energy_and_motion": "Cu 70%, O 20%"}, {"frequency_cm-1": 99, "symmetry": "Ag", "allowed_in": "Raman", "gruneisen_parameter": 0.5, "slope_cm-1_per_GPa": 0.9, "kinetic_energy_and_motion": "Cu 43%, O 40%, Se 17%"}, {"frequency_cm-1": 110, "symmetry": "Bg", "allowed_in": "Raman", "gruneisen_parameter": 2.3, "slope_cm-1_per_GPa": 4.3, "kinetic_energy_and_motion": "Cu 65%, O 29%"}, {"frequency_cm-1": 110, "symmetry": "Au", "allowed_in": "infrared", "gruneisen_parameter": -0.3, "slope_cm-1_per_GPa": -0.5, "kinetic_energy_and_motion": "Cu 81%"}, {"frequency_cm-1": 113, "symmetry": "Ag", "allowed_in": "Raman", "gruneisen_parameter": 0.5, "slope_cm-1_per_GPa": 0.9, "kinetic_energy_and_motion": "Cu 37%, O 33%, Se 30%"}, {"frequency_cm-1": 118, "symmetry": "Au", "allowed_in": "infrared", "gruneisen_parameter": -0.1, "slope_cm-1_per_GPa": -0.1, "kinetic_energy_and_motion": "Cu 41%, Se 30%, O 29%"}, {"frequency_cm-1": 122, "symmetry": "Au", "allowed_in": "infrared", "gruneisen_parameter": 0.4, "slope_cm-1_per_GPa": 0.9, "kinetic_energy_and_motion": "Cu 70%, O 22%"}, {"frequency_cm-1": 126, "symmetry": "Ag", "allowed_in": "Raman", "gruneisen_parameter": 0.6, "slope_cm-1_per_GPa": 1.4, "kinetic_energy_and_motion": "Cu 78%"}, {"frequency_cm-1": 131, "symmetry": "Ag", "allowed_in": "Raman", "gruneisen_parameter": 1.4, "slope_cm-1_per_GPa": 3.3, "kinetic_energy_and_motion": "O 51%, Se 35%"}, {"frequency_cm-1": 137, "symmetry": "Au", "allowed_in": "infrared", "gruneisen_parameter": 0.5, "slope_cm-1_per_GPa": 1.2, "kinetic_energy_and_motion": "Cu 64%, Se 19%, O 17%"}, {"frequency_cm-1": 137, "symmetry": "Bu", "allowed_in": "infrared", "gruneisen_parameter": 0.5, "slope_cm-1_per_GPa": 1.1, "kinetic_energy_and_motion": "Cu 66%, Se 19%, O 15%"}, {"frequency_cm-1": 146, "symmetry": "Bg", "allowed_in": "Raman", "gruneisen_parameter": 1.0, "slope_cm-1_per_GPa": 2.6, "kinetic_energy_and_motion": "Se 50%, O 31%, Cu 19%; shifts SeO₃ groups"}, {"frequency_cm-1": 148, "symmetry": "Au", "allowed_in": "infrared", "gruneisen_parameter": 0.1, "slope_cm-1_per_GPa": 0.2, "kinetic_energy_and_motion": "Cu 85%"}, {"frequency_cm-1": 149, "symmetry": "Bu", "allowed_in": "infrared", "gruneisen_parameter": 0.0, "slope_cm-1_per_GPa": -0.1, "kinetic_energy_and_motion": "Cu 67%, Se 24%"}, {"frequency_cm-1": 155, "symmetry": "Bg", "allowed_in": "Raman", "gruneisen_parameter": 1.4, "slope_cm-1_per_GPa": 3.6, "kinetic_energy_and_motion": "O 62%, Cu 21%, Se 17%"}, {"frequency_cm-1": 162, "symmetry": "Ag", "allowed_in": "Raman", "gruneisen_parameter": 1.3, "slope_cm-1_per_GPa": 3.7, "kinetic_energy_and_motion": "Se 60%, O 35%; shifts SeO₃ groups"}, {"frequency_cm-1": 165, "symmetry": "Au", "allowed_in": "infrared", "gruneisen_parameter": 0.4, "slope_cm-1_per_GPa": 1.2, "kinetic_energy_and_motion": "Cu 56%, O 31%"}, {"frequency_cm-1": 167, "symmetry": "Bu", "allowed_in": "infrared", "gruneisen_parameter": 0.3, "slope_cm-1_per_GPa": 0.9, "kinetic_energy_and_motion": "Cu 58%, O 40%"}, {"frequency_cm-1": 184, "symmetry": "Bu", "allowed_in": "infrared", "gruneisen_parameter": 0.59, "slope_cm-1_per_GPa": 1.9, "kinetic_energy_and_motion": "Cu 64%, O 30%"}, {"frequency_cm-1": 187, "symmetry": "Au", "allowed_in": "infrared", "gruneisen_parameter": 0.27, "slope_cm-1_per_GPa": 0.9, "kinetic_energy_and_motion": "Cu 68%, O 21%"}, {"frequency_cm-1": 187, "symmetry": "Bg", "allowed_in": "Raman", "gruneisen_parameter": 0.79, "slope_cm-1_per_GPa": 2.5, "kinetic_energy_and_motion": "Se 61%, O 24%, Cu 15%; shifts SeO₃ groups"}, {"frequency_cm-1": 194, "symmetry": "Ag", "allowed_in": "Raman", "gruneisen_parameter": 0.82, "slope_cm-1_per_GPa": 2.7, "kinetic_energy_and_motion": "Cu 69%, O 17%"}, {"frequency_cm-1": 195, "symmetry": "Bu", "allowed_in": "infrared", "gruneisen_parameter": 0.5, "slope_cm-1_per_GPa": 1.7, "kinetic_energy_and_motion": "Cu 77%, O 18%"}, {"frequency_cm-1": 199, "symmetry": "Au", "allowed_in": "infrared", "gruneisen_parameter": 0.66, "slope_cm-1_per_GPa": 2.3, "kinetic_energy_and_motion": "Cu 55%, O 33%"}, {"frequency_cm-1": 203, "symmetry": "Bu", "allowed_in": "infrared", "gruneisen_parameter": 0.64, "slope_cm-1_per_GPa": 2.2, "kinetic_energy_and_motion": "Cu 48%, O 46%"}, {"frequency_cm-1": 208, "symmetry": "Au", "allowed_in": "infrared", "gruneisen_parameter": 0.88, "slope_cm-1_per_GPa": 3.2, "kinetic_energy_and_motion": "O 53%, Cu 33%"}, {"frequency_cm-1": 233, "symmetry": "Ag", "allowed_in": "Raman", "gruneisen_parameter": 0.48, "slope_cm-1_per_GPa": 1.9, "kinetic_energy_and_motion": "Se 55%, O 26%, Cu 19%; shifts SeO₃ groups"}, {"frequency_cm-1": 235, "symmetry": "Bu", "allowed_in": "infrared", "gruneisen_parameter": 0.81, "slope_cm-1_per_GPa": 3.3, "kinetic_energy_and_motion": "Cu 48%, O 38%"}, {"frequency_cm-1": 235, "symmetry": "Bg", "allowed_in": "Raman", "gruneisen_parameter": 0.41, "slope_cm-1_per_GPa": 1.7, "kinetic_energy_and_motion": "Cu 62%, O 19%, Se 18%"}, {"frequency_cm-1": 248, "symmetry": "Au", "allowed_in": "infrared", "gruneisen_parameter": 1.44, "slope_cm-1_per_GPa": 6.2, "kinetic_energy_and_motion": "Cu 87%"}, {"frequency_cm-1": 282, "symmetry": "Au", "allowed_in": "infrared", "gruneisen_parameter": 0.32, "slope_cm-1_per_GPa": 1.6, "kinetic_energy_and_motion": "Cu 50%, Se 25%, O 25%"}, {"frequency_cm-1": 287, "symmetry": "Bg", "allowed_in": "Raman", "gruneisen_parameter": 0.59, "slope_cm-1_per_GPa": 2.9, "kinetic_energy_and_motion": "Cu 47%, O 35%, Se 18%"}, {"frequency_cm-1": 299, "symmetry": "Bu", "allowed_in": "infrared", "gruneisen_parameter": 0.57, "slope_cm-1_per_GPa": 3.0, "kinetic_energy_and_motion": "Cu 58%, O 23%, Se 19%"}, {"frequency_cm-1": 302, "symmetry": "Bu", "allowed_in": "infrared", "gruneisen_parameter": 0.77, "slope_cm-1_per_GPa": 4.0, "kinetic_energy_and_motion": "Cu 71%, O 20%"}, {"frequency_cm-1": 309, "symmetry": "Ag", "allowed_in": "Raman", "gruneisen_parameter": 0.11, "slope_cm-1_per_GPa": 0.6, "kinetic_energy_and_motion": "O 89%; turns SeO₃ groups"}, {"frequency_cm-1": 311, "symmetry": "Bg", "allowed_in": "Raman", "gruneisen_parameter": 0.07, "slope_cm-1_per_GPa": 0.4, "kinetic_energy_and_motion": "O 89%; turns SeO₃ groups"}, {"frequency_cm-1": 314, "symmetry": "Au", "allowed_in": "infrared", "gruneisen_parameter": 0.13, "slope_cm-1_per_GPa": 0.7, "kinetic_energy_and_motion": "O 65%, Cu 19%, Se 16%; bends SeO₃ groups"}, {"frequency_cm-1": 324, "symmetry": "Ag", "allowed_in": "Raman", "gruneisen_parameter": 0.52, "slope_cm-1_per_GPa": 2.9, "kinetic_energy_and_motion": "O 86%; bends SeO₃ groups"}, {"frequency_cm-1": 334, "symmetry": "Bg", "allowed_in": "Raman", "gruneisen_parameter": 0.21, "slope_cm-1_per_GPa": 1.2, "kinetic_energy_and_motion": "O 83%"}, {"frequency_cm-1": 341, "symmetry": "Bu", "allowed_in": "infrared", "gruneisen_parameter": 0.65, "slope_cm-1_per_GPa": 3.8, "kinetic_energy_and_motion": "Cu 48%, O 39%; stretches Cu–O"}, {"frequency_cm-1": 356, "symmetry": "Au", "allowed_in": "infrared", "gruneisen_parameter": 0.25, "slope_cm-1_per_GPa": 1.6, "kinetic_energy_and_motion": "O 55%, Cu 24%, Se 21%"}, {"frequency_cm-1": 362, "symmetry": "Bu", "allowed_in": "infrared", "gruneisen_parameter": 0.34, "slope_cm-1_per_GPa": 2.1, "kinetic_energy_and_motion": "O 54%, Cu 24%, Se 22%"}, {"frequency_cm-1": 376, "symmetry": "Ag", "allowed_in": "Raman", "gruneisen_parameter": 0.5, "slope_cm-1_per_GPa": 3.2, "kinetic_energy_and_motion": "O 95%; bends SeO₃ groups"}, {"frequency_cm-1": 382, "symmetry": "Bg", "allowed_in": "Raman", "gruneisen_parameter": 0.66, "slope_cm-1_per_GPa": 4.3, "kinetic_energy_and_motion": "O 83%; stretches Cu–O"}, {"frequency_cm-1": 394, "symmetry": "Bu", "allowed_in": "infrared", "gruneisen_parameter": 0.39, "slope_cm-1_per_GPa": 2.6, "kinetic_energy_and_motion": "O 91%; stretches Cu–O"}, {"frequency_cm-1": 399, "symmetry": "Ag", "allowed_in": "Raman", "gruneisen_parameter": 0.56, "slope_cm-1_per_GPa": 3.9, "kinetic_energy_and_motion": "O 95%; stretches Cu–O"}, {"frequency_cm-1": 402, "symmetry": "Bg", "allowed_in": "Raman", "gruneisen_parameter": 0.5, "slope_cm-1_per_GPa": 3.4, "kinetic_energy_and_motion": "O 92%; bends SeO₃ groups"}, {"frequency_cm-1": 417, "symmetry": "Bg", "allowed_in": "Raman", "gruneisen_parameter": 0.54, "slope_cm-1_per_GPa": 3.9, "kinetic_energy_and_motion": "O 90%; stretches Cu–O"}, {"frequency_cm-1": 429, "symmetry": "Au", "allowed_in": "infrared", "gruneisen_parameter": -0.2, "slope_cm-1_per_GPa": -1.5, "kinetic_energy_and_motion": "O 75%, Cu 24%; stretches Cu–O"}, {"frequency_cm-1": 438, "symmetry": "Ag", "allowed_in": "Raman", "gruneisen_parameter": 0.58, "slope_cm-1_per_GPa": 4.4, "kinetic_energy_and_motion": "O 92%; stretches Cu–O"}, {"frequency_cm-1": 438, "symmetry": "Bu", "allowed_in": "infrared", "gruneisen_parameter": -0.14, "slope_cm-1_per_GPa": -1.1, "kinetic_energy_and_motion": "O 78%, Cu 22%; stretches Cu–O"}, {"frequency_cm-1": 464, "symmetry": "Au", "allowed_in": "infrared", "gruneisen_parameter": 0.1, "slope_cm-1_per_GPa": 0.8, "kinetic_energy_and_motion": "O 83%, Cu 17%; stretches Cu–O"}, {"frequency_cm-1": 470, "symmetry": "Au", "allowed_in": "infrared", "gruneisen_parameter": 0.72, "slope_cm-1_per_GPa": 5.8, "kinetic_energy_and_motion": "O 86%; stretches Cu–O"}, {"frequency_cm-1": 473, "symmetry": "Bu", "allowed_in": "infrared", "gruneisen_parameter": 0.13, "slope_cm-1_per_GPa": 1.0, "kinetic_energy_and_motion": "O 85%; stretches Cu–O"}, {"frequency_cm-1": 477, "symmetry": "Ag", "allowed_in": "Raman", "gruneisen_parameter": 0.84, "slope_cm-1_per_GPa": 6.9, "kinetic_energy_and_motion": "O 82%, Cu 18%; stretches Cu–O"}, {"frequency_cm-1": 481, "symmetry": "Ag", "allowed_in": "Raman", "gruneisen_parameter": 1.56, "slope_cm-1_per_GPa": 12.9, "kinetic_energy_and_motion": "O 96%; stretches Cu–O"}, {"frequency_cm-1": 491, "symmetry": "Bg", "allowed_in": "Raman", "gruneisen_parameter": 0.87, "slope_cm-1_per_GPa": 7.3, "kinetic_energy_and_motion": "O 87%; stretches Cu–O"}, {"frequency_cm-1": 493, "symmetry": "Au", "allowed_in": "infrared", "gruneisen_parameter": 1.06, "slope_cm-1_per_GPa": 9.0, "kinetic_energy_and_motion": "O 82%, Cu 17%; stretches Cu–O"}, {"frequency_cm-1": 500, "symmetry": "Bg", "allowed_in": "Raman", "gruneisen_parameter": 1.29, "slope_cm-1_per_GPa": 11.1, "kinetic_energy_and_motion": "O 95%; stretches Cu–O"}, {"frequency_cm-1": 511, "symmetry": "Bu", "allowed_in": "infrared", "gruneisen_parameter": 0.69, "slope_cm-1_per_GPa": 6.1, "kinetic_energy_and_motion": "O 82%; stretches Cu–O"}, {"frequency_cm-1": 517, "symmetry": "Au", "allowed_in": "infrared", "gruneisen_parameter": 1.87, "slope_cm-1_per_GPa": 16.6, "kinetic_energy_and_motion": "O 84%; stretches Cu–O"}, {"frequency_cm-1": 532, "symmetry": "Bu", "allowed_in": "infrared", "gruneisen_parameter": 1.58, "slope_cm-1_per_GPa": 14.5, "kinetic_energy_and_motion": "O 87%; stretches Cu–O"}, {"frequency_cm-1": 542, "symmetry": "Au", "allowed_in": "infrared", "gruneisen_parameter": 0.33, "slope_cm-1_per_GPa": 3.1, "kinetic_energy_and_motion": "O 91%; bends SeO₃ groups"}, {"frequency_cm-1": 546, "symmetry": "Bu", "allowed_in": "infrared", "gruneisen_parameter": 0.82, "slope_cm-1_per_GPa": 7.7, "kinetic_energy_and_motion": "O 93%; stretches Cu–O"}, {"frequency_cm-1": 546, "symmetry": "Ag", "allowed_in": "Raman", "gruneisen_parameter": 0.31, "slope_cm-1_per_GPa": 2.9, "kinetic_energy_and_motion": "O 91%; bends SeO₃ groups"}, {"frequency_cm-1": 551, "symmetry": "Bg", "allowed_in": "Raman", "gruneisen_parameter": 0.43, "slope_cm-1_per_GPa": 4.1, "kinetic_energy_and_motion": "O 93%; stretches Cu–O"}, {"frequency_cm-1": 671, "symmetry": "Bu", "allowed_in": "infrared", "gruneisen_parameter": 0.22, "slope_cm-1_per_GPa": 2.5, "kinetic_energy_and_motion": "O 87%; stretches Se–O antisymmetrically"}, {"frequency_cm-1": 674, "symmetry": "Bg", "allowed_in": "Raman", "gruneisen_parameter": 0.23, "slope_cm-1_per_GPa": 2.7, "kinetic_energy_and_motion": "O 88%; stretches Se–O antisymmetrically"}, {"frequency_cm-1": 676, "symmetry": "Ag", "allowed_in": "Raman", "gruneisen_parameter": 0.18, "slope_cm-1_per_GPa": 2.1, "kinetic_energy_and_motion": "O 87%; stretches Se–O antisymmetrically"}, {"frequency_cm-1": 711, "symmetry": "Au", "allowed_in": "infrared", "gruneisen_parameter": 0.1, "slope_cm-1_per_GPa": 1.2, "kinetic_energy_and_motion": "O 86%; stretches Se–O antisymmetrically"}, {"frequency_cm-1": 713, "symmetry": "Au", "allowed_in": "infrared", "gruneisen_parameter": 0.17, "slope_cm-1_per_GPa": 2.1, "kinetic_energy_and_motion": "O 85%; stretches Se–O antisymmetrically"}, {"frequency_cm-1": 721, "symmetry": "Bu", "allowed_in": "infrared", "gruneisen_parameter": 0.08, "slope_cm-1_per_GPa": 1.0, "kinetic_energy_and_motion": "O 85%, Se 15%; stretches Se–O antisymmetrically"}, {"frequency_cm-1": 735, "symmetry": "Ag", "allowed_in": "Raman", "gruneisen_parameter": -0.03, "slope_cm-1_per_GPa": -0.4, "kinetic_energy_and_motion": "O 84%, Se 15%; stretches Se–O antisymmetrically"}, {"frequency_cm-1": 751, "symmetry": "Bg", "allowed_in": "Raman", "gruneisen_parameter": 0.06, "slope_cm-1_per_GPa": 0.7, "kinetic_energy_and_motion": "O 84%, Se 16%; stretches Se–O antisymmetrically"}, {"frequency_cm-1": 793, "symmetry": "Ag", "allowed_in": "Raman", "gruneisen_parameter": 0.05, "slope_cm-1_per_GPa": 0.7, "kinetic_energy_and_motion": "O 91%; stretches Se–O symmetrically"}, {"frequency_cm-1": 797, "symmetry": "Au", "allowed_in": "infrared", "gruneisen_parameter": 0.01, "slope_cm-1_per_GPa": 0.2, "kinetic_energy_and_motion": "O 90%; stretches Se–O symmetrically"}, {"frequency_cm-1": 797, "symmetry": "Bg", "allowed_in": "Raman", "gruneisen_parameter": 0.06, "slope_cm-1_per_GPa": 0.8, "kinetic_energy_and_motion": "O 90%; stretches Se–O symmetrically"}, {"frequency_cm-1": 802, "symmetry": "Bu", "allowed_in": "infrared", "gruneisen_parameter": 0.07, "slope_cm-1_per_GPa": 0.9, "kinetic_energy_and_motion": "O 90%; stretches Se–O symmetrically"}], "bulk_modulus_GPa": 58, "percent_change_of_axes_for_1_percent_of_volume": {"a": 0.16, "b": 0.33, "c": 0.43}}, "measured": ["Measured on Cu2OSeO3 (cubic, P213): bulk modulus 74.8 GPa (quoted from earlier high-pressure experiment)."], "ground_state": {"method": "r²SCAN", "program": "dft", "energy_above_hull_meV_per_atom": 0, "magnetic_order": "antiferromagnetic"}, "notes_on_the_results": {"notes": ["Those differ slightly, which adds to the error of any difference between the runs, and can by itself fail a check.", "A separate calculation of its harmonic spectrum, by frozen waves, found no imaginary mode at its own wavevectors.", "The remaining notes are on the crystal's structure and ground state.", "Without a U, the gap in r²SCAN of a compound with moments on an open d shell can be several times too narrow."]}, "run_times": {"this_property": ["r²SCAN relaxation in a fixed cell, 7 runs (28 atoms, 120 k-points, spin-polarised): from 54 s (1 step) to 3.0 min (5 steps) on 16 vCPUs (AMD EPYC), summing to 14 min.", "r²SCAN finite-difference Γ-point phonons with their ground state (28 atoms, 72 k-points, spin-polarised): 1.9 h on 16 vCPUs (AMD EPYC).", "r²SCAN finite-difference Γ-point phonons with their ground state, 2 runs (28 atoms, 72 k-points, spin-polarised): 71 to 80 min each on 16 vCPUs (Intel Xeon).", "Together these used 75 vCPU-hours."]}}